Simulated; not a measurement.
{"formula": "Y5Ni3", "space_group": "P6_3/mcm", "property": "electric field gradients and quadrupole couplings", "method": {"name": "r²SCAN", "program": "our DFT code", "known_error": "In our tests on 74 crystals, 83 quadrupole couplings of various elements lay typically 10% from the measured ones, and within 25% four times in five, though small ones can be far off."}, "notes": ["The gradients are for atoms at rest. Vzz is the tensor's principal value of largest size. A coupling is the size of eQVzz/h, for the isotope's tabulated quadrupole moment Q (Stone, IAEA, INDC(NDS)-0833, 2021). A site's number counts its element's sites in the structure's order.", "The gradient at Ni is less sure than the known error says. In our repeats of gradients over 0.3 × 10²¹ V/m² that passed our other checks, our DFT code's and VASP's sizes differed by over a quarter at 17 of 48 sites of Ni and 12 of 44 of Ir, against 4% of all others."], "caution": "Some of these results are doubtful; see the notes after them.", "structure": {"cell": {"a": 8.194, "c": 6.214}, "sites": [["Y", "4d", "1/3", "2/3", 0], ["Y", "6g", 0.2486, 0, 0.25], ["Ni", "6g", 0.6016, 0, 0.25]], "relaxed_in": "r²SCAN", "starting_structure": "a guess, made by putting other elements into another crystal's structure, and relaxing or resizing it with learned potentials"}, "values": {"sites": {"Y1": {"Vzz_1e21_V_per_m2": 6.39, "asymmetry": 0.0}, "Y2": {"Vzz_1e21_V_per_m2": 2.67, "asymmetry": 0.34}, "Ni": {"Vzz_1e21_V_per_m2": 2.7, "asymmetry": 0.53, "Vzz_axis": "at right angles to c (towards a neighbouring Y)", "isotope": "61Ni", "quadrupole_coupling_size_MHz": 10.6, "highest_NQR_line_MHz": 5.52}}}, "ground_state": {"method": "r²SCAN", "program": "our DFT code", "energy_above_hull_meV_per_atom": 87, "magnetic_order": "none"}, "notes_on_the_results": {"notes": ["By Löwdin's projections, Ni's d orbitals hold 8.90 electrons, and dxy + dx²−y² − (dxz + dyz)/2 − dz² is +0.01, with z along the axis of Vzz. These counts move charge from anions to cations, so they compare only between sites with like neighbours, and to about 0.03 electron. A positive imbalance makes Vzz more positive, but uneven p orbitals, which aren't counted, often outweigh it.", "At Y1 and Y2, a coarser mesh of k-points may change the gradient by up to a quarter, or by 0.04 × 10²¹ V/m² where it is small."]}, "run_times": {"this_property": ["Our DFT code, r²SCAN single point with electric field gradients (16 atoms, 640 k-points): 25 s on 16 vCPUs (Intel Xeon).", "Our DFT code, r²SCAN single point with electric field gradients (16 atoms, 288 k-points): 26 s on 4 vCPUs (AMD EPYC).", "Our DFT code, r²SCAN single point (16 atoms, 288 k-points): 62 s on 4 vCPUs (Intel Xeon).", "Together these used 13 vCPU-minutes."]}}